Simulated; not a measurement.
{"material": "HfAl₃ on InGaAs₂(001)", "family": "metallic compounds on III–V and II–VI semiconductors", "design": {"semiconductor": "InGaAs2", "face": "(001)", "contact": "HfAl3"}, "name": "HfAl₃ on InGaAs₂(001)", "semiconductor": "InGaAs2", "semiconductor_face": "(001)", "contact": "HfAl3", "contact_structure": "D0₂₃", "contact_space_group": "I4/mmm", "spin": "none, so any magnetic order is left out", "terminating_element": null, "segregated_element": null, "method": "Periodic cells of alternating semiconductor and contact, each with two interfaces and its own orientation of the contact, which takes the strain. The learned potential PET-MAD chose each cell's endings and arrangement. Our DFT code then relaxed all but the semiconductor's middle in r²SCAN (PAW, 480 eV). A barrier joins r²SCAN's Fermi level to the bulk's HSE06 band edges through the electrostatic potential in that middle, with spin–orbit coupling in the valence edge. It and the interface energy are means of the cell's two interfaces. The interface energy is against the bulk semiconductor and the strained contact, whose strain energy is the learned potential's, at the chemical potentials given, which are in the middle of any range that is left free, and against the pure element for any added atoms. That with no reservoir has each cell at the potentials that favour it least, of those that the two crystals allow with the difference between the two mixed elements held as given. A relaxation has settled once its forces are under 0.12 eV/Å and the next step promises under 0.03 eV, or once they are under 0.35 eV/Å and two steps have gained under 0.03 eV.", "check_against_measurements": {"summary": "This method failed its comparison with measurements on such contacts. Against 47 published barriers of cleanly laid contacts on III–V crystals, nearly all pure metals and two on an antimony-covered face, it was 0.30 eV off (root mean square), and 0.19 eV too low on average. The difference between two contacts on one crystal was 0.22 eV off, which is worse than the 0.17 eV of predicting none, though the difference between two semiconductors under one metal did beat that. These compounds, the ordered alloys and interface energies are unchecked. So these values are this method's, and aren't known to be a real contact's.", "properties": {}}, "notes": ["arsenic's chemical potential is against its layers as r²SCAN relaxed them, which lie much further apart than in grey arsenic", "every interface is clean and at 0 K; the search lets the outer 3 to 4 Å of each crystal mix, which for a reactive metal can take up most or all of the contact, as that may be only 11 Å thick", "the search is short and can miss the lowest arrangement, and the barriers have no image lowering or band bending", "the k-mesh is shifted to leave out the zone's centre, so states at a band's very edge aren't sampled; a negative barrier means that the Fermi level lies in the band, and its size is rough", "VASP supplied the band edges' small steps from the k-mesh to the true extrema, and the spin–orbit shift", "the two mixed elements' chemical potentials differ as the energies of formation of InAs and GaAs do, or as nearly as the contact allows", "InGaAs₂ is an ordered crystal, which stands for the alloy with equal parts"], "caution": "Some of these results are doubtful; see the notes after them.", "electron_barrier_eV": -0.35, "hole_barrier_eV": 0.87, "hse06_band_gap_eV": 0.52, "interface_energy_J_per_m2": 0.82, "interface_energy_with_no_reservoir_J_per_m2": 1.14, "values_are": "means over the cells", "cells_without_a_result": 0, "barrier_standard_error_eV": 0.14, "barrier_standard_error_is": "from these cells' scatter", "chemical_potentials_against_the_elements_eV": {"In": -0.36, "Ga": -0.49, "As": -0.36, "Hf": -0.88, "Al": -0.29}, "cells": [{"contact_face": "(001)", "contact_strains_percent": [4.5, 4.5], "area_angstrom2": 69.0, "formula": "Al56As36Ga16Hf16In16", "electron_barrier_eV": -0.49, "hole_barrier_eV": 1.01, "interface_energy_J_per_m2": 0.74, "k_mesh": [4, 4, 1], "largest_force_eV_per_angstrom": 0.092, "relaxation_settled": true, "thickest_mixed_layer_angstrom": 0.0, "contact_atoms": 72, "contact_atoms_over_3.6_angstrom_from_the_semiconductors": 56, "structure_from_the_learned_potential": {"lattice_angstrom": [[8.308, 0.0, 0.0], [0.0, 8.308, 0.0], [-2.087, -2.102, 43.758]], "species": ["Al", "Al", "Al", "Al", "Hf", "Hf", "Hf", "Hf", "Al", "Al", "Al", "Al", "Al", "Al", "Al", "Al", "As", "As", "As", "As", "In", "In", "In", "In", "As", "As", "As", "As", "Ga", "Ga", "Ga", "Ga", "As", "As", "As", "As", "In", "In", "In", "In", "As", "As", "As", "As", "Ga", "Ga", "Ga", "Ga", "As", "As", "As", "As", "In", "In", "In", "In", "As", "As", "As", "As", "Ga", "Ga", "Ga", "Ga", "As", "As", "As", "As", "In", "In", "In", "In", "As", "As", "As", "As", "Ga", "Ga", "Ga", "Ga", "As", "As", "As", "As", "Al", "Al", "Al", "Al", "Al", "Al", "Al", "Al", "Hf", "Hf", "Hf", "Hf", "Al", "Al", "Al", "Al", "Al", "Al", "Al", "Al", "Al", "Al", "Al", "Al", "Hf", "Hf", "Hf", "Hf", "Al", "Al", "Al", "Al", "Al", "Al", "Al", "Al", "Al", "Al", "Al", "Al", "Al", "Al", "Al", "Al", "Hf", "Hf", "Hf", "Hf", "Al", "Al", "Al", "Al", "Al", "Al", "Al", "Al"], "cartesian_positions_angstrom": [[2.09, 4.168, -15.77], [2.09, 0.013, -15.77], [6.244, 4.168, -15.769], [6.244, 0.013, -15.769], [4.17, 6.244, -15.707], [8.323, 6.244, -15.707], [8.323, 2.089, -15.707], [4.17, 2.089, -15.707], [2.093, 6.242, -13.787], [2.093, 2.088, -13.787], [6.247, 2.088, -13.786], [6.247, 6.242, -13.786], [4.159, 4.165, -13.652], [4.159, 8.319, -13.652], [8.313, 4.165, -13.652], [8.313, 8.319, -13.652], [6.228, 4.158, -12.024], [6.228, 8.312, -12.024], [2.074, 4.158, -12.024], [2.074, 8.312, -12.024], [6.237, 6.236, -10.255], [2.082, 6.236, -10.255], [6.237, 2.082, -10.255], [2.082, 2.082, -10.255], [4.159, 2.083, -8.68], [4.159, 6.237, -8.68], [8.314, 2.082, -8.68], [8.313, 6.237, -8.68], [0.003, 0.006, -7.283], [8.312, 4.16, -7.283], [4.157, 0.006, -7.282], [4.157, 4.16, -7.283], [6.235, 8.308, -5.939], [6.235, 4.154, -5.939], [2.08, 0.0, -5.939], [2.08, 4.154, -5.939], [6.231, 6.231, -4.323], [6.231, 2.077, -4.323], [2.077, 6.231, -4.323], [2.077, 2.077, -4.323], [0.0, 6.231, -2.726], [8.308, 2.077, -2.726], [4.154, 6.231, -2.726], [4.154, 2.077, -2.726], [0.0, 0.0, -1.363], [8.308, 4.154, -1.363], [4.154, 0.0, -1.363], [4.154, 4.154, -1.363], [6.231, 8.308, 0.0], [6.231, 4.154, 0.0], [2.077, 0.0, 0.0], [2.077, 4.154, 0.0], [6.231, 6.231, 1.597], [6.231, 2.077, 1.597], [2.077, 6.231, 1.597], [2.077, 2.077, 1.597], [0.0, 6.231, 3.195], [8.308, 2.077, 3.195], [4.154, 6.231, 3.195], [4.154, 2.077, 3.195], [0.0, 0.0, 4.557], [8.308, 4.154, 4.557], [4.154, 0.0, 4.557], [4.154, 4.154, 4.557], [6.232, 8.304, 5.941], [6.231, 4.149, 5.941], [2.077, -0.005, 5.941], [2.077, 4.15, 5.941], [2.074, 2.073, 7.517], [6.228, 6.227, 7.517], [2.074, 6.227, 7.517], [6.228, 2.073, 7.517], [4.151, 2.067, 9.143], [8.305, 2.067, 9.143], [4.151, 6.221, 9.143], [8.305, 6.221, 9.143], [8.305, 4.144, 10.473], [8.305, 8.298, 10.473], [4.151, 4.144, 10.473], [4.151, 8.298, 10.473], [2.074, 4.136, 11.99], [6.228, 8.29, 11.99], [6.228, 4.136, 11.99], [2.074, 8.29, 11.99], [2.077, 2.063, 13.62], [2.077, 6.217, 13.62], [6.232, 2.063, 13.62], [6.232, 6.218, 13.62], [4.151, 8.296, 13.774], [8.306, 8.296, 13.774], [4.152, 4.141, 13.774], [8.306, 4.141, 13.774], [4.154, 6.222, 15.687], [0.0, 6.222, 15.687], [4.154, 2.068, 15.687], [0.0, 2.068, 15.687], [6.23, 8.299, 15.747], [2.076, 8.299, 15.747], [6.23, 4.145, 15.747], [2.076, 4.145, 15.747], [8.306, 8.298, 17.726], [8.306, 4.144, 17.726], [4.152, 8.298, 17.726], [4.152, 4.144, 17.726], [2.077, 2.067, 17.719], [2.077, 6.221, 17.719], [6.231, 2.067, 17.719], [6.231, 6.221, 17.719], [0.004, 2.066, 19.677], [0.004, 6.221, 19.677], [4.158, 2.066, 19.677], [4.158, 6.221, 19.677], [2.08, 8.298, 19.837], [2.08, 4.144, 19.837], [6.234, 8.298, 19.837], [6.234, 4.144, 19.837], [2.078, 2.071, 21.868], [2.078, 6.225, 21.868], [6.232, 2.071, 21.868], [6.232, 6.225, 21.868], [0.001, 8.299, 21.869], [0.001, 4.145, 21.869], [4.155, 8.299, 21.869], [4.155, 4.145, 21.869], [0.002, 2.068, 23.904], [0.002, 6.222, 23.904], [4.156, 2.068, 23.904], [4.156, 6.222, 23.904], [2.079, 8.298, 24.061], [2.079, 4.144, 24.061], [6.233, 8.298, 24.061], [6.233, 4.144, 24.061], [6.231, 2.066, 26.018], [6.231, 6.22, 26.018], [2.077, 2.066, 26.018], [2.077, 6.22, 26.018], [0.002, 4.143, 26.011], [0.002, 8.298, 26.011], [4.156, 4.143, 26.011], [4.156, 8.298, 26.011]]}, "structure_relaxed_in_r2scan": {"lattice_angstrom": [[8.308, 0.0, 0.0], [0.0, 8.308, 0.0], [-2.086, -2.1, 43.851]], "species": ["Al", "Al", "Al", "Al", "Hf", "Hf", "Hf", "Hf", "Al", "Al", "Al", "Al", "Al", "Al", "Al", "Al", "As", "As", "As", "As", "In", "In", "In", "In", "As", "As", "As", "As", "Ga", "Ga", "Ga", "Ga", "As", "As", "As", "As", "In", "In", "In", "In", "As", "As", "As", "As", "Ga", "Ga", "Ga", "Ga", "As", "As", "As", "As", "In", "In", "In", "In", "As", "As", "As", "As", "Ga", "Ga", "Ga", "Ga", "As", "As", "As", "As", "In", "In", "In", "In", "As", "As", "As", "As", "Ga", "Ga", "Ga", "Ga", "As", "As", "As", "As", "Al", "Al", "Al", "Al", "Al", "Al", "Al", "Al", "Hf", "Hf", "Hf", "Hf", "Al", "Al", "Al", "Al", "Al", "Al", "Al", "Al", "Al", "Al", "Al", "Al", "Hf", "Hf", "Hf", "Hf", "Al", "Al", "Al", "Al", "Al", "Al", "Al", "Al", "Al", "Al", "Al", "Al", "Al", "Al", "Al", "Al", "Hf", "Hf", "Hf", "Hf", "Al", "Al", "Al", "Al", "Al", "Al", "Al", "Al"], "cartesian_positions_angstrom": [[2.089, 4.167, -15.809], [2.089, 0.013, -15.809], [6.243, 4.167, -15.809], [6.243, 0.013, -15.809], [4.166, 6.244, -15.781], [8.32, 6.244, -15.781], [8.32, 2.09, -15.781], [4.166, 2.09, -15.781], [2.09, 6.244, -13.884], [2.09, 2.09, -13.884], [6.244, 2.09, -13.884], [6.244, 6.244, -13.884], [4.162, 4.168, -13.697], [4.162, 8.322, -13.697], [8.317, 4.168, -13.697], [8.317, 8.322, -13.697], [6.231, 4.163, -12.026], [6.231, 8.317, -12.026], [2.077, 4.163, -12.026], [2.077, 8.317, -12.026], [6.233, 6.239, -10.249], [2.079, 6.239, -10.249], [6.233, 2.084, -10.249], [2.079, 2.084, -10.249], [4.156, 2.081, -8.634], [4.156, 6.236, -8.634], [8.31, 2.081, -8.634], [8.31, 6.236, -8.634], [0.002, 0.004, -7.279], [8.31, 4.158, -7.279], [4.156, 0.004, -7.279], [4.156, 4.158, -7.279], [6.233, 8.309, -5.915], [6.233, 4.155, -5.915], [2.079, 0.001, -5.915], [2.079, 4.155, -5.915], [6.231, 6.231, -4.323], [6.231, 2.077, -4.323], [2.077, 6.231, -4.323], [2.077, 2.077, -4.323], [0.0, 6.231, -2.726], [8.308, 2.077, -2.726], [4.154, 6.231, -2.726], [4.154, 2.077, -2.726], [0.0, 0.0, -1.363], [8.308, 4.154, -1.363], [4.154, 0.0, -1.363], [4.154, 4.154, -1.363], [6.231, 8.308, 0.0], [6.231, 4.154, 0.0], [2.077, 0.0, 0.0], [2.077, 4.154, 0.0], [6.231, 6.231, 1.597], [6.231, 2.077, 1.597], [2.077, 6.231, 1.597], [2.077, 2.077, 1.597], [0.0, 6.231, 3.195], [8.308, 2.077, 3.195], [4.154, 6.231, 3.195], [4.154, 2.077, 3.195], [0.0, 0.0, 4.557], [8.308, 4.154, 4.557], [4.154, 0.0, 4.557], [4.154, 4.154, 4.557], [6.231, 8.305, 5.91], [6.231, 4.151, 5.91], [2.077, -0.003, 5.91], [2.077, 4.151, 5.91], [2.076, 2.073, 7.502], [6.23, 6.228, 7.502], [2.076, 6.228, 7.502], [6.23, 2.073, 7.502], [4.153, 2.07, 9.086], [8.307, 2.07, 9.086], [4.153, 6.224, 9.086], [8.307, 6.224, 9.086], [8.308, 4.146, 10.442], [8.308, 8.3, 10.442], [4.154, 4.146, 10.442], [4.154, 8.3, 10.442], [2.077, 4.14, 11.967], [6.232, 8.295, 11.967], [6.232, 4.14, 11.967], [2.077, 8.295, 11.967], [2.078, 2.066, 13.646], [2.078, 6.22, 13.646], [6.232, 2.065, 13.646], [6.232, 6.22, 13.646], [4.155, 8.298, 13.87], [8.31, 8.298, 13.87], [4.156, 4.144, 13.87], [8.31, 4.144, 13.87], [4.156, 6.222, 15.735], [0.002, 6.222, 15.735], [4.156, 2.067, 15.735], [0.002, 2.067, 15.735], [6.233, 8.298, 15.776], [2.079, 8.298, 15.776], [6.233, 4.144, 15.776], [2.079, 4.144, 15.776], [8.31, 8.299, 17.769], [8.31, 4.145, 17.769], [4.156, 8.299, 17.769], [4.156, 4.145, 17.769], [2.079, 2.067, 17.767], [2.079, 6.221, 17.767], [6.233, 2.067, 17.767], [6.233, 6.221, 17.767], [0.002, 2.068, 19.72], [0.002, 6.222, 19.72], [4.156, 2.068, 19.72], [4.156, 6.222, 19.72], [2.079, 8.299, 19.84], [2.079, 4.145, 19.84], [6.234, 8.299, 19.84], [6.234, 4.145, 19.84], [2.08, 2.068, 21.896], [2.08, 6.222, 21.896], [6.234, 2.068, 21.896], [6.234, 6.222, 21.896], [0.003, 8.299, 21.895], [0.003, 4.145, 21.895], [4.157, 8.299, 21.895], [4.157, 4.145, 21.895], [0.003, 2.067, 23.951], [0.003, 6.221, 23.951], [4.157, 2.067, 23.951], [4.157, 6.221, 23.951], [2.08, 8.298, 24.078], [2.08, 4.144, 24.078], [6.234, 8.298, 24.078], [6.234, 4.144, 24.078], [6.234, 2.067, 26.031], [6.234, 6.221, 26.031], [2.08, 2.067, 26.031], [2.08, 6.221, 26.031], [0.003, 4.144, 26.03], [0.003, 8.298, 26.03], [4.157, 4.144, 26.03], [4.157, 8.298, 26.03]]}}, {"contact_face": "(001)", "contact_strains_percent": [4.5, 4.5], "area_angstrom2": 86.3, "formula": "Al77As45Ga20Hf26In20", "electron_barrier_eV": -0.21, "hole_barrier_eV": 0.73, "interface_energy_J_per_m2": 0.91, "rough_electron_barriers_at_the_semiconductors_upper_and_lower_faces_from_the_field_in_its_middle_eV": [-0.32, -0.1], "k_mesh": [4, 4, 1], "largest_force_eV_per_angstrom": 0.067, "relaxation_settled": true, "thickest_mixed_layer_angstrom": 2.5, "contact_atoms": 103, "contact_atoms_over_3.6_angstrom_from_the_semiconductors": 80, "structure_from_the_learned_potential": {"lattice_angstrom": [[4.154, 8.308, 0.0], [-8.308, 4.154, 0.0], [-4.706, -1.504, 46.509]], "species": ["Al", "Al", "Hf", "Hf", "Hf", "Al", "Al", "Al", "Hf", "Hf", "Al", "Al", "Al", "Al", "Al", "Al", "Al", "Al", "Al", "Al", "As", "As", "As", "As", "As", "In", "In", "In", "In", "Al", "In", "As", "As", "As", "As", "As", "Ga", "Ga", "Ga", "Ga", "Ga", "As", "As", "As", "As", "As", "In", "In", "In", "In", "In", "As", "As", "As", "As", "As", "Ga", "Ga", "Ga", "Ga", "Ga", "As", "As", "As", "As", "As", "In", "In", "In", "In", "In", "As", "As", "As", "As", "As", "Ga", "Ga", "Ga", "Ga", "Ga", "As", "As", "As", "As", "As", "In", "In", "In", "In", "In", "As", "As", "As", "As", "As", "Ga", "Ga", "Ga", "Ga", "As", "Al", "Ga", "Hf", "As", "As", "As", "As", "Hf", "Hf", "Hf", "Hf", "Al", "Hf", "Al", "Al", "Al", "Al", "Al", "Al", "Al", "Al", "Al", "Al", "Al", "Al", "Al", "Al", "Al", "Al", "Al", "Al", "Al", "Hf", "Hf", "Hf", "Hf", "Hf", "Al", "Al", "Al", "Al", "Al", "Al", "Al", "Al", "Al", "Al", "Hf", "Hf", "Hf", "Hf", "Hf", "Al", "Al", "Al", "Al", "Al", "Al", "Al", "Al", "Al", "Al", "Al", "Al", "Al", "Al", "Al", "Al", "Al", "Al", "Al", "Al", "Hf", "Hf", "Hf", "Hf", "Hf", "Al", "Al", "Al", "Al", "Al", "Al", "Al", "Al", "Al", "Al"], "cartesian_positions_angstrom": [[0.234, 7.507, -16.106], [-0.638, 1.703, -16.079], [-5.18, 11.238, -16.059], [-3.527, 2.141, -16.087], [-0.207, 4.598, -16.076], [-2.288, 10.834, -16.058], [-5.625, 8.327, -16.085], [-3.113, 5.043, -16.07], [-2.701, 7.924, -16.06], [-6.042, 5.448, -16.011], [-0.981, 9.153, -14.096], [1.869, 8.791, -14.013], [-7.721, 4.196, -13.993], [1.457, 5.806, -14.038], [-4.004, 9.535, -14.011], [-1.891, 3.392, -13.985], [-4.776, 3.769, -14.015], [0.954, 2.954, -13.932], [-1.379, 6.279, -14.003], [-4.353, 6.702, -13.973], [-2.282, 10.69, -12.531], [-0.753, 1.713, -12.382], [0.454, 7.462, -12.368], [-5.741, 8.156, -12.193], [-3.046, 5.165, -12.412], [-1.868, 2.783, -10.034], [1.955, 6.09, -10.391], [-1.769, 8.315, -10.734], [-6.156, 6.062, -10.264], [-2.202, 5.488, -9.979], [-6.271, 3.224, -10.02], [0.003, 10.342, -8.823], [-4.221, 10.472, -8.766], [-0.116, 6.124, -8.72], [0.132, 2.117, -8.529], [-4.087, 6.214, -8.621], [-4.166, 4.102, -7.276], [-4.093, 8.354, -7.334], [-0.072, 0.013, -7.259], [0.052, 4.152, -7.198], [-0.031, 8.277, -7.368], [-6.259, 4.129, -5.926], [2.154, 4.175, -5.917], [2.011, 8.308, -5.934], [-2.075, 4.144, -5.911], [-2.058, 8.323, -5.947], [-2.077, 10.385, -4.323], [-6.231, 6.231, -4.323], [2.077, 6.231, -4.323], [-2.077, 2.077, -4.323], [-2.077, 6.231, -4.323], [-4.154, 2.077, -2.726], [-4.154, 6.231, -2.726], [-4.154, 10.385, -2.726], [0.0, 2.077, -2.726], [0.0, 6.231, -2.726], [-4.154, 4.154, -1.363], [-4.154, 8.308, -1.363], [0.0, 0.0, -1.363], [0.0, 4.154, -1.363], [0.0, 8.308, -1.363], [-6.231, 4.154, 0.0], [2.077, 4.154, 0.0], [2.077, 8.308, 0.0], [-2.077, 4.154, 0.0], [-2.077, 8.308, 0.0], [-2.077, 10.385, 1.597], [-6.231, 6.231, 1.597], [2.077, 6.231, 1.597], [-2.077, 2.077, 1.597], [-2.077, 6.231, 1.597], [-4.154, 2.077, 3.195], [-4.154, 6.231, 3.195], [-4.154, 10.385, 3.195], [0.0, 2.077, 3.195], [0.0, 6.231, 3.195], [-4.154, 4.154, 4.557], [-4.154, 8.308, 4.557], [0.0, 0.0, 4.557], [0.0, 4.154, 4.557], [0.0, 8.308, 4.557], [-6.22, 4.074, 5.948], [2.078, 4.217, 5.896], [2.06, 8.268, 5.946], [-2.084, 4.182, 5.953], [-2.067, 8.26, 5.947], [-6.169, 6.25, 7.356], [-2.128, 2.063, 7.473], [-2.05, 10.284, 7.582], [1.938, 6.214, 7.6], [-2.065, 6.232, 7.62], [0.051, 2.237, 8.895], [-4.206, 10.468, 9.104], [-4.224, 6.432, 9.076], [0.048, 10.146, 9.236], [-0.044, 6.276, 9.348], [-4.221, 4.134, 9.876], [-8.127, 4.353, 10.111], [-0.139, 4.106, 10.461], [-4.169, 9.775, 11.4], [-6.178, 4.142, 11.688], [0.614, 9.808, 11.752], [0.096, 7.074, 11.772], [-4.399, 6.144, 11.788], [-2.462, 4.045, 11.777], [-6.312, 8.028, 11.843], [-2.369, 7.809, 11.87], [-0.923, 0.95, 12.151], [-7.244, 6.231, 13.687], [-1.732, 5.77, 13.771], [-4.749, 3.225, 13.782], [-4.196, 8.791, 13.842], [-3.71, 11.614, 13.795], [1.6, 8.096, 13.86], [1.162, 5.206, 13.885], [-1.213, 8.701, 13.983], [-1.889, 2.681, 14.09], [-4.496, 5.999, 14.636], [-0.329, 3.971, 15.92], [2.941, 6.432, 15.938], [-2.428, 10.178, 15.964], [-6.307, 4.617, 15.968], [-0.748, 0.988, 15.981], [0.024, 6.868, 16.003], [-5.898, 7.784, 16.002], [0.48, 9.776, 16.02], [-2.724, 7.369, 16.049], [-3.141, 4.256, 16.042], [1.725, 8.096, 18.035], [-4.921, 3.107, 18.07], [0.887, 2.273, 18.05], [-1.588, 5.609, 18.072], [-4.1, 8.937, 18.034], [-1.18, 8.528, 18.212], [-3.68, 11.822, 18.185], [-1.988, 2.694, 18.19], [-4.512, 6.015, 18.107], [1.296, 5.187, 18.185], [-0.767, 1.027, 20.144], [-3.267, 4.364, 20.124], [-5.743, 7.668, 20.12], [0.066, 6.85, 20.147], [-2.434, 10.172, 20.143], [2.968, 6.432, 20.14], [0.486, 9.762, 20.149], [-6.16, 4.782, 20.123], [-0.348, 3.94, 20.142], [-2.859, 7.257, 20.125], [-3.667, 11.832, 22.085], [-2.006, 2.697, 22.088], [-4.501, 6.017, 22.084], [1.317, 5.181, 22.085], [-1.182, 8.509, 22.089], [1.729, 8.094, 22.254], [-4.916, 3.112, 22.246], [0.901, 2.277, 22.243], [-1.596, 5.604, 22.244], [-4.089, 8.924, 22.246], [2.974, 6.432, 24.282], [0.481, 9.755, 24.282], [-6.166, 4.772, 24.281], [-0.349, 3.94, 24.282], [-2.844, 7.263, 24.283], [-0.763, 1.033, 24.284], [-3.255, 4.356, 24.283], [-5.748, 7.678, 24.283], [0.068, 6.846, 24.282], [-2.427, 10.172, 24.283], [-3.674, 11.834, 26.325], [-2.011, 2.689, 26.328], [-4.501, 6.016, 26.325], [1.314, 5.184, 26.326], [-1.181, 8.506, 26.325], [1.729, 8.087, 26.478], [-4.918, 3.105, 26.471], [0.898, 2.277, 26.477], [-1.588, 5.596, 26.474], [-4.09, 8.925, 26.476], [-6.161, 4.769, 28.428], [-0.348, 3.93, 28.434], [-2.836, 7.256, 28.427], [2.966, 6.442, 28.439], [0.482, 9.742, 28.433], [-2.425, 10.175, 28.421], [-0.771, 1.025, 28.44], [-3.252, 4.347, 28.424], [-5.75, 7.678, 28.431], [0.07, 6.848, 28.441]]}, "structure_relaxed_in_r2scan": {"lattice_angstrom": [[4.154, 8.308, 0.0], [-8.308, 4.154, 0.0], [-4.713, -1.515, 46.505]], "species": ["Al", "Al", "Hf", "Hf", "Hf", "Al", "Al", "Al", "Hf", "Hf", "Al", "Al", "Al", "Al", "Al", "Al", "Al", "Al", "Al", "Al", "As", "As", "As", "As", "As", "In", "In", "In", "In", "Al", "In", "As", "As", "As", "As", "As", "Ga", "Ga", "Ga", "Ga", "Ga", "As", "As", "As", "As", "As", "In", "In", "In", "In", "In", "As", "As", "As", "As", "As", "Ga", "Ga", "Ga", "Ga", "Ga", "As", "As", "As", "As", "As", "In", "In", "In", "In", "In", "As", "As", "As", "As", "As", "Ga", "Ga", "Ga", "Ga", "Ga", "As", "As", "As", "As", "As", "In", "In", "In", "In", "In", "As", "As", "As", "As", "As", "Ga", "Ga", "Ga", "Ga", "As", "Al", "Ga", "Hf", "As", "As", "As", "As", "Hf", "Hf", "Hf", "Hf", "Al", "Hf", "Al", "Al", "Al", "Al", "Al", "Al", "Al", "Al", "Al", "Al", "Al", "Al", "Al", "Al", "Al", "Al", "Al", "Al", "Al", "Hf", "Hf", "Hf", "Hf", "Hf", "Al", "Al", "Al", "Al", "Al", "Al", "Al", "Al", "Al", "Al", "Hf", "Hf", "Hf", "Hf", "Hf", "Al", "Al", "Al", "Al", "Al", "Al", "Al", "Al", "Al", "Al", "Al", "Al", "Al", "Al", "Al", "Al", "Al", "Al", "Al", "Al", "Hf", "Hf", "Hf", "Hf", "Hf", "Al", "Al", "Al", "Al", "Al", "Al", "Al", "Al", "Al", "Al"], "cartesian_positions_angstrom": [[0.224, 7.526, -16.079], [-0.633, 1.715, -16.055], [-5.202, 11.26, -16.048], [-3.519, 2.147, -16.068], [-0.207, 4.618, -16.056], [-2.285, 10.849, -16.043], [-5.621, 8.35, -16.068], [-3.11, 5.053, -16.045], [-2.705, 7.944, -16.056], [-6.038, 5.468, -16.002], [-0.987, 9.188, -14.088], [1.869, 8.8, -13.996], [-7.719, 4.203, -14.009], [1.435, 5.842, -14.016], [-3.967, 9.579, -14.03], [-1.884, 3.393, -13.978], [-4.787, 3.785, -14.02], [0.95, 2.976, -13.918], [-1.401, 6.292, -13.997], [-4.33, 6.708, -13.971], [-2.274, 10.693, -12.503], [-0.739, 1.713, -12.366], [0.419, 7.492, -12.356], [-5.732, 8.138, -12.172], [-3.049, 5.182, -12.39], [-1.874, 2.783, -10.019], [1.956, 6.09, -10.415], [-1.978, 8.326, -10.736], [-6.145, 6.051, -10.268], [-2.194, 5.449, -9.972], [-6.239, 3.249, -9.988], [0.01, 10.336, -8.79], [-4.21, 10.442, -8.766], [-0.106, 6.101, -8.722], [0.138, 2.086, -8.525], [-4.076, 6.216, -8.607], [-4.159, 4.092, -7.274], [-4.089, 8.348, -7.331], [-0.069, -0.018, -7.261], [0.058, 4.132, -7.205], [-0.04, 8.267, -7.386], [-6.259, 4.128, -5.921], [2.155, 4.17, -5.913], [2.007, 8.305, -5.936], [-2.067, 4.149, -5.905], [-2.055, 8.318, -5.932], [-2.077, 10.385, -4.323], [-6.231, 6.231, -4.323], [2.077, 6.231, -4.323], [-2.077, 2.077, -4.323], [-2.077, 6.231, -4.323], [-4.154, 2.077, -2.726], [-4.154, 6.231, -2.726], [-4.154, 10.385, -2.726], [0.0, 2.077, -2.726], [0.0, 6.231, -2.726], [-4.154, 4.154, -1.363], [-4.154, 8.308, -1.363], [0.0, 0.0, -1.363], [0.0, 4.154, -1.363], [0.0, 8.308, -1.363], [-6.231, 4.154, 0.0], [2.077, 4.154, 0.0], [2.077, 8.308, 0.0], [-2.077, 4.154, 0.0], [-2.077, 8.308, 0.0], [-2.077, 10.385, 1.597], [-6.231, 6.231, 1.597], [2.077, 6.231, 1.597], [-2.077, 2.077, 1.597], [-2.077, 6.231, 1.597], [-4.154, 2.077, 3.195], [-4.154, 6.231, 3.195], [-4.154, 10.385, 3.195], [0.0, 2.077, 3.195], [0.0, 6.231, 3.195], [-4.154, 4.154, 4.557], [-4.154, 8.308, 4.557], [0.0, 0.0, 4.557], [0.0, 4.154, 4.557], [0.0, 8.308, 4.557], [-6.222, 4.063, 5.932], [2.079, 4.225, 5.883], [2.062, 8.26, 5.931], [-2.082, 4.18, 5.939], [-2.071, 8.266, 5.933], [-6.153, 6.245, 7.337], [-2.135, 2.055, 7.476], [-2.038, 10.285, 7.599], [1.94, 6.216, 7.616], [-2.046, 6.233, 7.618], [0.065, 2.239, 8.856], [-4.203, 10.501, 9.116], [-4.215, 6.471, 9.043], [0.05, 10.171, 9.242], [-0.037, 6.321, 9.347], [-4.168, 4.176, 9.852], [-8.107, 4.385, 10.131], [-0.16, 4.128, 10.408], [-4.251, 9.74, 11.405], [-6.157, 4.171, 11.708], [0.586, 9.814, 11.787], [0.123, 7.049, 11.836], [-4.398, 6.18, 11.788], [-2.405, 4.04, 11.724], [-6.331, 8.011, 11.785], [-2.33, 7.797, 11.841], [-0.927, 1.018, 12.142], [-7.262, 6.275, 13.693], [-1.743, 5.728, 13.75], [-4.805, 3.219, 13.801], [-4.169, 8.754, 13.819], [-3.749, 11.656, 13.834], [1.627, 8.113, 13.882], [1.169, 5.209, 13.859], [-1.187, 8.654, 13.992], [-1.914, 2.678, 14.11], [-4.496, 5.995, 14.634], [-0.329, 3.979, 15.949], [2.959, 6.417, 15.944], [-2.448, 10.169, 15.966], [-6.303, 4.635, 15.976], [-0.746, 0.988, 15.984], [0.064, 6.835, 15.992], [-5.898, 7.786, 15.991], [0.453, 9.75, 16.018], [-2.707, 7.352, 16.033], [-3.136, 4.26, 16.04], [1.724, 8.075, 18.013], [-4.921, 3.089, 18.062], [0.881, 2.274, 18.03], [-1.577, 5.592, 18.058], [-4.09, 8.944, 18.037], [-1.176, 8.499, 18.184], [-3.675, 11.834, 18.162], [-2.007, 2.673, 18.161], [-4.509, 6.013, 18.08], [1.314, 5.182, 18.167], [-0.769, 1.027, 20.144], [-3.264, 4.357, 20.122], [-5.745, 7.668, 20.118], [0.064, 6.838, 20.146], [-2.429, 10.169, 20.134], [2.98, 6.425, 20.138], [0.485, 9.754, 20.143], [-6.159, 4.771, 20.117], [-0.351, 3.936, 20.127], [-2.855, 7.25, 20.121], [-3.674, 11.825, 22.106], [-2.01, 2.695, 22.107], [-4.508, 6.014, 22.098], [1.308, 5.185, 22.106], [-1.18, 8.508, 22.107], [1.729, 8.093, 22.244], [-4.918, 3.108, 22.221], [0.895, 2.274, 22.224], [-1.599, 5.598, 22.226], [-4.09, 8.918, 22.228], [2.972, 6.43, 24.297], [0.477, 9.753, 24.297], [-6.168, 4.774, 24.296], [-0.352, 3.939, 24.296], [-2.842, 7.262, 24.295], [-0.761, 1.031, 24.296], [-3.259, 4.354, 24.296], [-5.752, 7.676, 24.294], [0.065, 6.849, 24.296], [-2.428, 10.168, 24.294], [-3.676, 11.836, 26.328], [-2.012, 2.687, 26.325], [-4.502, 6.013, 26.325], [1.31, 5.185, 26.32], [-1.18, 8.506, 26.322], [1.728, 8.089, 26.475], [-4.925, 3.106, 26.46], [0.9, 2.28, 26.472], [-1.591, 5.596, 26.472], [-4.091, 8.926, 26.475], [-6.17, 4.762, 28.437], [-0.34, 3.943, 28.439], [-2.838, 7.256, 28.432], [2.966, 6.441, 28.452], [0.477, 9.746, 28.44], [-2.425, 10.174, 28.436], [-0.769, 1.024, 28.442], [-3.263, 4.351, 28.429], [-5.76, 7.694, 28.439], [0.069, 6.845, 28.454]]}}], "notes_on_the_results": {"notes": ["in cells 1 and 2 the two interfaces together are rich in the semiconductor's anions, as the search could choose among a face's endings and add atoms; a real contact with fewer to draw on could have another barrier", "at electron barriers under 0.17 eV the Fermi level is inside r²SCAN's own conduction band, whose electrons may hold the barrier up", "in 1 of its 2 cells the two crystals have mixed, so the interface isn't abrupt: the barrier there is that of the mixed layer found, and not of the contact's own crystal and face, and the interface energy includes the heat of that reaction, as far as this thin cell and short search let it go", "the search could add or remove atoms at the chemical potentials given, as if from a reservoir, and the interface energy includes what that gained; had the two crystals been their only source, with pure elements left over or the alloy's proportions shifted, the same cells would give 1.14 J/m², or less if those elements reacted in turn", "along (001) this ordered alloy is a stack of pure planes, and the search tried only three of each face's four endings, so which parent compound's layer meets the contact, and a surplus of up to a plane, may come from that limit or from only a slight preference", "the calculated gap is 0.2 to 0.4 eV narrower than the measured one"]}, "run_times": ["structure search with the learned potential PET-MAD, 3 runs (128 to 188 atoms): 621 to 761 s each on 16 vCPUs (AMD EPYC, Intel Xeon).", "r²SCAN relaxation in our DFT code, 2 runs (140 to 188 atoms): 124 to 431 s each on 16 vCPUs (AMD EPYC, Intel Xeon).", "r²SCAN single point in our DFT code (140 atoms): 2,435 s on 16 vCPUs (AMD EPYC).", "r²SCAN single point in our DFT code (188 atoms): 367 s on 60 vCPUs (AMD EPYC)."]}